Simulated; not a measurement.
{"formula": "Na2Li2ZrSe4", "space_group": "C2/m", "property": "refractive index and optical absorption", "method": {"name": "r²SCAN by independent particles, moved to HSE06's gap, without excitons, local fields, phonons or spin–orbit coupling", "program": "dft", "known_error": "In our tests on 54 crystals with direct gaps over 1.2 eV, it missed the refractive index measured below the gap by 3% on average, while Abbe numbers were about a quarter too high, and absorption near the edge was often only half the measured."}, "notes": ["The onsets share the error of HSE06's gap. In our tests on 150 semiconductors to which it gave 1 to 4 eV, HSE06 missed the measured gap by 0.3 eV on average, and was up to about 1 eV too narrow in ionic ones.", "The remaining notes are on the crystal's structure and ground state.", "The gap in r²SCAN is typically 20 to 30% too narrow, by our tests."], "caution": "Some of these results are doubtful; see the notes after them.", "values": {"refractive_index_at_long_wavelengths": 2.49, "electronic_permittivity": 6.21, "refractive_index_at_589_nm": 2.64, "refractive_index_at_589_nm_by_polarisation": {"along b": 2.56, "at 3° from c": 2.66, "nearly perpendicular to the bc plane": 2.78}, "birefringence_at_long_wavelengths": 0.203, "birefringence_at_589_nm": 0.219, "abbe_number": null, "onset_of_direct_absorption_at_1_per_μm_eV": 1.71, "onset_above_band_gap_eV": 0.07, "onset_of_direct_absorption_at_10_per_μm_eV": 2.87, "direct_absorption_at_589_nm_per_μm": 9.4, "efficiency_of_an_ideal_solar_cell_0.5_μm_thick_by_direct_absorption_percent": 27.2}, "structure": {"cell": {"a": 14.972, "b": 3.97, "c": 7.595, "beta": 117.06}, "sites": [["Na", "4i", 0.1509, 0, 0.5373], ["Li", "4i", 0.3208, 0, 0.0236], ["Zr", "2a", 0, 0, 0], ["Se", "4i", 0.2048, 0, 0.1921], ["Se", "4i", 0.4985, 0, 0.7517]], "relaxed_in": "r²SCAN", "starting_structure": "a calculated one from the Alexandria database"}, "ground_state": {"method": "r²SCAN", "program": "dft", "energy_above_hull_meV_per_atom": 56, "magnetic_order": "none"}, "notes_on_the_results": {"notes": ["Every transition is moved up by 0.44 eV, which makes the least direct gap 1.66 eV, as in HSE06. The band gap in HSE06 is 1.63 eV, and without phonons nothing is absorbed between the two.", "The transition across r²SCAN's least direct gap, at Γ, is weak: its Kane energy 2|p|²/m is 0.76 eV, as a mean over polarisations. That is summed over the 2 transitions within about 0.03 eV of the lowest. The first transition at that point whose mean Kane energy is 1 eV or more lies 1.02 eV higher.", "Some polarisation reaches 1 per μm at 1.68 eV, and at 2.73 eV all of them do, a spread of 1.04 eV. The first polarisation lies along b and the last nearly perpendicular to the bc plane, 90° apart.", "Up to 9 eV, the mean ε₂, smoothed by 0.1 eV, has peaks of 2.1 at 2.0 eV, 9.1 at 3.2 eV, 6.7 at 6.3 eV and 5.9 at 7.2 eV.", "Light of 589 nm lies above the direct gap, so the index there is the real part of a complex one, which we haven't tested and which can change fast with the wavelength. The mean index doesn't rise from 656 nm to 486, where it is 2.93 and 2.88, so it has no Abbe number.", "Sunlight (AM1.5G) offers 24.5 mA/cm² above the band gap of 1.63 eV, of which a film 500 nm thick on a mirror, with no reflection at its front, absorbs 22.2. With only the radiative loss of a perfect absorber with that gap, a film's efficiency would be 27.2%.", "Spin–orbit coupling, which is left out, narrows the band gap by 0.09 eV, and may move the onsets by as much."]}, "run_times": {"this_property": ["HSE06 single point with band energies (9 atoms, 80 k-points, bands at 3 k-points): 37 s on 16 vCPUs (Intel Xeon).", "r²SCAN single point with independent-particle optics (9 atoms, 96 k-points, 48-point k-mesh for the optics, 94 bands, k·p interpolation between the k-points): 54 s on 4 vCPUs (Intel Xeon).", "r²SCAN single point with independent-particle optics (9 atoms, 96 k-points, 1 k-point for the optics, 19 empty bands): 22 s on 4 vCPUs (Intel Xeon).", "Together these used 15 vCPU-minutes."]}}